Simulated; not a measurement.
{"formula": "NiMnSe3", "space_group": "R-3", "property": "orbital make-up of the electronic states", "method": {"name": "r²SCAN, with Löwdin's projections of the states", "program": "our DFT code", "known_error": "In our tests on 61 crystals, our DFT code and VASP agreed within 0.05 eV on a centre and 1 point on a share nine times in ten, but another choice of orbitals often changes a share by 10 to 60% of itself, and typically moves a centre by 0.1 eV, or by 0.3 for an early metal's d and 0.7 for a metal's p."}, "notes": ["Our DFT code projects the states on free atoms' orbitals, made orthogonal by Löwdin's method, and our own script averages over energy, so counts and shares are approximate.", "A shell's centre is the mean energy of the middle 80% of its filled states, over all its element's atoms, and its marks are the means around their 10% and 90% points. Its count includes its share of the bonds, so a formally empty shell has one too.", "Energies are from the Fermi level, and states are counted down to −12 eV, or −17 for Se 4p. A shell may have gaps between its marks, so its centre is a mean and needn't be a level. Weight in a distant band can pull a mark far out, and the centre too.", "Densities of states are of both spins, and are converged to about 5%, except beside narrow peaks and in dips. Those at the Fermi level are averaged over about 0.1 eV, so beside a steep edge they take in its tail.", "The rest of the states lies in shells that aren't named, such as most elements' outer s, or in no orbital, as between the atoms. Most metals' empty p shells aren't projected on, so their neighbours' counts and shares take in part of that weight.", "These states are calculated without spin–orbit coupling, which would split Se 4p.", "The remaining notes are on the crystal's structure and ground state.", "Without a U, r²SCAN can turn an insulating sulfide or selenide with moments into a metal, as r²SCAN did GaV₄S₈ in our tests, though most such metals had no gap in HSE06 either.", "r²SCAN can give a metal moments that are too large, or that the real one lacks, and can choose the wrong order."], "caution": "The crystal's structure or ground state is in some doubt; see the notes after the results.", "values": {"filled_shells": {"Ni 3d": {"electrons_per_atom": 8.6, "centre_eV": -2.54, "lower_mark_eV": -4.4, "upper_mark_eV": -1.2}, "Mn 3d": {"electrons_per_atom": 5.4, "centre_eV": -3.43, "lower_mark_eV": -4.9, "upper_mark_eV": -1.5}, "Se 4p": {"electrons_per_atom": 4.6, "centre_eV": -3.39, "lower_mark_eV": -5.8, "upper_mark_eV": -0.8}}, "states_at_the_fermi_level_per_eV_per_atom": 0.16, "mean_states_per_eV_per_atom_in_ranges_from_the_fermi_level": {"−1.5 to 0 eV": 0.59, "−0.3 to 0 eV": 0.39, "0 to 0.3 eV": 0.33, "0 to 1.5 eV": 0.5}, "shares_at_the_fermi_level_percent": {"Se 4p": 58, "Ni 3d": 19, "Mn 3d": 17, "the rest": 6}, "states_at_the_fermi_level_per_eV_per_atom_of_its_element": {"Ni 3d": 0.15, "Mn 3d": 0.14, "Se 4p": 0.16}}, "structure": {"cell": {"a": 6.288, "c": 16.64}, "sites": [["Ni", "6c", 0, 0, 0.1539], ["Mn", "6c", 0, 0, 0.3432], ["Se", "18f", 0.0014, 0.3128, 0.7518]], "relaxed_in": "r²SCAN", "starting_structure": "a calculated one from the Alexandria database"}, "ground_state": {"method": "r²SCAN", "program": "our DFT code", "energy_above_hull_meV_per_atom": 82, "magnetic_order": "ferrimagnetic", "kind_of_order_is_decided_in_this_method": false}, "notes_on_the_results": {"notes": ["Within 1.5 eV of the Fermi level the density of states, per eV and atom and averaged over about 0.1 eV, is highest (0.86) at the upper end of that range. Within 1.5 eV of the Fermi level it is lowest (0.16) at −0.05 eV.", "The remaining notes are on the crystal's structure and ground state.", "The magnetic order is undecided, since the lowest states are too close to rank with confidence.", "In its magnetic order, a distortion shifts atoms by up to 0.03 Å, which is averaged out in the structure that is given."]}, "run_times": {"this_property": ["Our DFT code, r²SCAN single point with density of states (10 atoms, 7×7×7 k-mesh, 13×13×13 k-mesh for the density of states, spin-polarised): 2.4 min on 16 vCPUs (AMD EPYC)."]}}